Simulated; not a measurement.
{"formula": "Ga2O3", "space_group": "C2/m", "property": "point defect", "of": {"defect": "Zr on Ga's site", "site": ["Ga", "4i", 0.3413, 0, 0.1855]}, "method": {"name": "r²SCAN supercell at one k-point, searched from several starting structures in PBEsol, corrected for its size, and set against HSE06's band edges, with the energies of the states that are stable or nearly so from a larger supercell of 160 atoms", "program": "VASP 6.6.1, with our DFT code for the band edges and the permittivity, and pydefect 0.10.1 for the correction", "known_error": "Twenty donors' levels were 0.15 eV from measured ones on average, but the seven deeper than 0.1 eV were 0.4 off and the worst 1.4; formation energies were 0.5 eV off for Schottky and Frenkel pairs, nearly all in halides, and a like calculation of neutral oxygen vacancies was 0.8 eV off; those tests had no larger supercell."}, "notes": ["Where Zr has a partly filled d or f shell, its levels are less sure, since r²SCAN misplaces such a shell.", "A DX centre isn't ruled out, since the search has missed that deep state of charge −1 in other such donors. Only the nearest neighbours are listed, so longer bonds may be left out. An element's sites are numbered in the order in which the structure lists them. HSE06 often makes so wide a gap too narrow, by a few tenths of an eV or, in the widest, by over 2 eV, so levels may lie further from one edge or both than is given, and one just inside the true gap may be missed. The edges' error also passes into the formation energies of charged states, and of those with a shallow or localised carrier.", "The remaining notes are on the crystal's structure and ground state.", "The gap in r²SCAN is typically 20 to 30% too narrow, by our tests."], "values": {"host_band_gap_eV": 4.18, "stable_charges": [1, 0], "further_charges_may_be_stable": true, "transition_levels": [{"charges": "+1/0", "above_valence_band_eV": 4.15, "below_conduction_band_eV": 0.03, "kind": "shallow donor"}], "formation_energy_with_fermi_level_at_valence_band_top_eV": {"+1": -2.54, "0": 1.61}, "formation_energy_with_fermi_level_in_mid_gap_eV": -0.45, "growth_for_these_energies": {"favours_the_defect": "most", "chemical_potentials_from_elements_at_0_K_eV": {"Zr": -4.51, "Ga": -0.18}, "in_equilibrium_with": ["solid GaO from our own calculations", "solid ZrO₂ from the Materials Project"]}}, "structure": {"cell": {"a": 12.255, "b": 3.039, "c": 5.808, "beta": 103.81}, "sites": [["Ga", "4i", 0.0905, 0, 0.2948], ["Ga", "4i", 0.3413, 0, 0.1855], ["O", "4i", 0.1642, 0, 0.6092], ["O", "4i", 0.1733, 0, 0.0635], ["O", "4i", 0.4963, 0, 0.7562]], "relaxed_in": "r²SCAN", "starting_structure": "a measured one from the Crystallography Open Database"}, "ground_state": {"method": "r²SCAN", "program": "our DFT code", "energy_above_hull_meV_per_atom": 0, "magnetic_order": "none"}, "notes_on_the_results": {"notes": ["Charges from +1 to −1 were calculated, in a supercell of 80 atoms whose images lie 9.5 Å apart. There, at one mean-value k-point, away from Γ, VASP relaxed 24 defect structures with PBEsol, and then, with r²SCAN, the best at each charge that the defect held. A relaxation stops, often at its first step in the second functional, once it is predicted to gain under 4 meV more in the first or 8 meV in the second, and that gain is counted. One that runs out of steps may have up to 50 meV left. The size correction (after Kumagai and Oba) uses a static permittivity of 10.0 to 12.4 by axis. Each of two sites of Ga had its own search through the charges. The numbers here are for the site Ga2, on which the defect costs least in r²SCAN, to within 0.05 eV, at a charge of +1.", "Aligned by the mean electrostatic potential, HSE06's valence-band top lies 0.85 eV below r²SCAN's, and its conduction-band bottom 0.33 eV above r²SCAN's, whose gap is 3.00 eV with the supercell's settings. Unless it is said below, a deep level stays put while those edges move, so its depth changes by that edge's shift.", "With r²SCAN, VASP also relaxed the states that are stable or nearly so in a larger supercell, of 160 atoms whose images lie 12.2 Å apart, and corrected them likewise. That changed their energies by −0.01 eV at +1. The results include those changes, while the structures and any other state's energy are the first cell's. Counting from the valence-band top, the first cell alone gave (+1/0) shallow, about 0.03 eV from the conduction-band bottom by a hydrogen-like model.", "The level (+1/0) is shallow: no deeper state of its electron was found by a search that began in PBEsol, and a hydrogen-like model with a calculated band mass of 0.26 free-electron masses binds it by roughly 0.03 eV.", "At a charge of +1, it has 6 O at 2.03 to 2.19 Å, where Ga had 6 O at 1.94 to 2.08 Å.", "The levels on the other site are only for information, and are from r²SCAN's energies in the first supercell, counted from HSE06's valence-band top. On Ga1 it costs 0.76 eV more in mid-gap, and has (+1/0) shallow, about 0.03 eV from the conduction-band bottom by a hydrogen-like model.", "O₂ is taken as no richer than at 1000 K and 1 bar, and all else is at 0 K. With the Fermi level less than 2.54 eV above the valence-band top its energy is below zero, so it would form until it had pushed the Fermi level back."]}, "run_times": {"this_property": ["Our DFT code, r²SCAN single point (10 atoms, 96 k-points): 14 s on 4 vCPUs (Intel Xeon).", "Our DFT code, HSE06 single point with band energies (10 atoms, 72 k-points, bands at 5 k-points): 32 s on 16 vCPUs (Intel Xeon).", "Our DFT code, r²SCAN single point with band energies (10 atoms, 200 k-points, bands at 4 k-points): 5 s on 4 vCPUs (Intel Xeon).", "Our DFT code, r²SCAN DFPT Γ-point phonons, permittivity and Born charges with their ground state (10 atoms, 96 k-points, 96-point k-mesh for the density and further k-points of its own for the field's response): 20 s on 16 vCPUs (Intel Xeon).", "pydefect, finite-size charge corrections, 24 runs: 2 to 3 s each on 4 vCPUs (AMD EPYC), summing to 54 s.", "Its runs, timed or not, include those on the perfect crystal, and any on an element, but not those behind its hull of competing phases."]}}